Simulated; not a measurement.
{"formula": "LaRu2Si2", "space_group": "I4/mmm", "property": "pair of antisites", "of": {"defect": "Ru and Si on each other's sites", "charge": 0}, "method": {"name": "r²SCAN supercell, relaxed in a fixed cell", "program": "dft", "known_error": "It wasn't checked against measurement; in our tests larger cells changed it by up to 0.52 eV, and may change it by more where the two atoms aren't neighbours or leave their sites."}, "notes": ["Two nearby atoms of unlike elements, from among La, Ru and Si, were exchanged in a supercell of 50 atoms that repeats every 9.5 Å, and all atoms were relaxed in the fixed cell."], "structure": {"cell": {"a": 4.228, "c": 10}, "sites": [["La", "2a", 0, 0, 0], ["Ru", "4d", 0, 0.5, 0.25], ["Si", "4e", 0, 0, 0.3583]], "relaxed_in": "r²SCAN", "starting_structure": "a calculated one from the Materials Project"}, "values": {"energy_to_exchange_two_nearby_atoms_eV": 3.93}, "ground_state": {"method": "r²SCAN", "program": "dft", "energy_above_hull_meV_per_atom": 0, "magnetic_order": "none"}, "notes_on_the_results": {"notes": ["The cheapest pair that stays exchanged is Ru–Si (2.38 Å), whose exchange takes 3.93 eV.", "The mean distance to the atoms that were nearest to each site goes from 2.38 to 2.47 Å with Si on Ru's site (3 Si and 1 Ru) and from 2.38 to 2.51 Å with Ru on Si's site (1 Si and 3 Ru, which end at 2.42 to 2.62 Å).", "It has a moment of 0.68 μB.", "A learned potential (PET-OMat) gave DFT its first guesses, and found no other low minimum by pushing the atoms around this pair, leaving aside any in which it goes back. Also relaxed: La–Si (3.31 Å), 2.14 eV higher; La–Ru (5.35 Å) from a pushed guess, 2.81 eV higher; La–Ru (5.35 Å) from its first guess, 2.83 eV higher. Part of that comparison is only on the relaxation's coarser k-points. La–Ru (3.27 Å) doesn't count, since on relaxing one of the two atoms goes back to its own site. A further pair was relaxed only with that potential, which puts La–Si (3.58 Å) higher, though it can misrank them."]}, "run_times": {"this_property": ["The learned potential PET-OMat, relaxations of a supercell with an antisite pair, 2 runs (50 atoms): 27 s (4 defect positions) and 38 s (1 defect position) on 16 vCPUs.", "r²SCAN relaxation in a fixed cell, 8 runs (50 atoms, 3×3×3 k-mesh): from 55 s (4 steps) to 3.1 min (19 steps) on 16 vCPUs (AMD EPYC), summing to 14 min.", "r²SCAN single point, 13 runs: from 21 s (5 atoms, 1,750 k-points) to 8.0 min (50 atoms, 175 k-points, spin-polarised) on 16 vCPUs (AMD EPYC), summing to 31 min.", "r²SCAN single point (5 atoms, 270 k-points): 10 s on 4 vCPUs (AMD EPYC).", "Together these used 12 vCPU-hours.", "Its runs, timed or not, include those on the perfect crystal."]}}